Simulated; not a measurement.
{"formula": "LiInSiF6", "space_group": "P312", "property": "effective masses", "method": {"name": "r²SCAN without spin–orbit coupling or phonons, as the bare bands' conductivity masses, averaged over each edge's carriers at 300 K", "program": "The DFT code and BoltzTraP2 26.3.1", "known_error": "In our tests against HSE06 with spin–orbit coupling, r²SCAN's mean masses were 8% off for the electrons of 12 semiconductors and 13% off for the holes of nine, which were mostly too light."}, "notes": ["A carrier's mass is the harmonic mean over directions.", "The distance to the next band is the least at one k-point, among the states within 0.1 eV of the edge.", "Spin–orbit coupling on its heavy atoms can change the masses markedly.", "Coordinates of k are in the reciprocal axes of the conventional cell.", "The remaining notes are on the crystal's structure and ground state.", "The gap of a halide in r²SCAN is typically 25 to 35% too narrow, by our tests."], "structure": {"cell": {"a": 4.987, "c": 6.007}, "sites": [["Li", "1a", 0, 0, 0], ["In", "1d", "1/3", "2/3", 0.5], ["Si", "1e", "2/3", "1/3", 0], ["F", "6l", 0.3799, 0.0628, 0.838]], "relaxed_in": "r²SCAN", "starting_structure": "a calculated one from the Alexandria database"}, "values": {"electron_mass_mₑ": 0.88, "electron_masses_by_direction_mₑ": {"in the ab plane": 0.7, "along c": 1.9}, "electron_density_of_states_mass_mₑ": 2.1, "effective_density_of_conduction_states_at_300_K_per_cm3": 7.6e+19, "conduction_bottom_at": "M", "distance_to_the_next_conduction_band_eV": 1.35, "hole_mass_mₑ": 1.6, "hole_masses_by_direction_mₑ": {"in the ab plane": 1.9, "along c": 1.2}, "hole_density_of_states_mass_mₑ": 2.4, "effective_density_of_valence_states_at_300_K_per_cm3": 9.5e+19, "valence_top_at": "near k = (0.33, 0.33, 0.18)", "distance_to_the_next_valence_band_eV": 2.66}, "ground_state": {"method": "r²SCAN", "program": "dft", "energy_above_hull_meV_per_atom": 23, "magnetic_order": "none"}, "run_times": {"this_property": ["r²SCAN single point with band energies, 2 runs (9 atoms, 81 k-points): 8 s (bands at 1 k-point) and 21 s (bands at 69 k-points) on 4 vCPUs (Intel Xeon).", "r²SCAN single point with band energies, 4 runs (9 atoms, 81 k-points): from 8 s (bands at 251 k-points) to 16 s (bands at 320 k-points) on 16 vCPUs (Intel Xeon), summing to 46 s.", "BoltzTraP2, band interpolation and Boltzmann transport (9 atoms, 2 bands, 552 irreducible k-points): 9 s on 4 vCPUs (AMD EPYC).", "Together these used 15 vCPU-minutes."]}}